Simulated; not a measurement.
{"formula": "Mg6AgZn5", "space_group": "Cmmm", "property": "plasma frequency and Fermi velocity", "method": {"name": "r²SCAN", "program": "The DFT code and BoltzTraP2 26.3.1", "known_error": "In our tests on 28 metals, its plasma frequencies missed the measured ones by 13% in the median and were mostly too high, most of all in the magnets Fe and FeSn, at 1.7 and 2.6 times the measured."}, "notes": ["BoltzTraP2 interpolated the bands from 8961 irreducible k-points. The sums over the Fermi surface are at 300 K, without spin–orbit coupling. The plasma frequency is Drude's, unscreened. All electrons are taken to have one mean free path λ, which isn't calculated. Correlations that make electrons heavier are left out."], "values": {"plasma_frequency_eV": 7.51, "rms_fermi_velocity_1e5_m_per_s": 11.4, "resistivity_times_mean_free_path_1e-16_ohm_m2": 10.5, "lowest_plasma_frequency_eV": 7.23, "highest_plasma_frequency_eV": 7.66, "resistivity_times_mean_free_path_along_best_axis_1e-16_ohm_m2": 9.94, "resistivity_times_mean_free_path_along_worst_axis_1e-16_ohm_m2": 11.2}, "structure": {"cell": {"a": 4.597, "b": 13.792, "c": 6.616}, "sites": [["Mg", "4k", 0, 0, 0.253], ["Mg", "8n", 0, 0.3327, 0.2497], ["Ag", "2b", 0.5, 0, 0], ["Zn", "2c", 0.5, 0, 0.5], ["Zn", "4i", 0, 0.1655, 0], ["Zn", "4j", 0, 0.1676, 0.5]], "relaxed_in": "r²SCAN", "starting_structure": "a calculated one from the Alexandria database"}, "ground_state": {"method": "r²SCAN", "program": "dft", "energy_above_hull_meV_per_atom": 56, "magnetic_order": "none"}, "notes_on_the_results": {"notes": ["The plasma frequency is 7.66 eV along a, 7.64 along c and 7.23 along b, with a root mean square of 7.51. On their own k-mesh, these sums have 0.29 states per eV and atom at the Fermi level.", "The resistivity times λ is 9.94 × 10⁻¹⁶ Ω m² along a, 10.3 along c and 11.2 along b, with a harmonic mean of 10.5."]}, "run_times": {"this_property": ["r²SCAN single point with band energies, 18 runs (12 atoms, 192 k-points): from 9 s (bands at 171 k-points) to 42 s (bands at 1,494 k-points) on 16 vCPUs (AMD EPYC), summing to 6.7 min.", "BoltzTraP2, band interpolation and Boltzmann transport, 4 runs (12 atoms): from 13 s (6 bands, 72 irreducible k-points) to 20 s (7 bands, 1,134 irreducible k-points) on 4 vCPUs (Intel Xeon), summing to 65 s.", "BoltzTraP2, band interpolation and Boltzmann transport, 2 runs (12 atoms, 7 bands): 38 s (3,210 irreducible k-points) and 4.5 min (8,961 irreducible k-points) on 32 vCPUs (AMD EPYC).", "Together these used 4.6 vCPU-hours."]}}